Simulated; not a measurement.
{"formula": "Rb3CePa2Te6", "space_group": "C2/m", "property": "magnetic ground state among collinear orders", "method": {"name": "r²SCAN+rVV10", "program": "dft", "known_error": "On compounds of Ce, Yb and the actinides in our tests, it told rightly whether a magnet has a net moment or is an antiferromagnet in 29 of 41, and gave moments to 30 of 43 that have no magnetic order. Its competing phases and elements may have used any of our builds. Put on one zero, their energies agreed within 0.13 meV per atom in nine of ten, but about one magnetic run in fifty ended in another state."}, "notes": ["The moments are spins alone, and a site's is that within a sphere whose radius is about 0.4 of its atom's shortest bond.", "A label such as Te1 counts that element's sites, in the structure's order.", "The values with spin–orbit coupling rest on a further run, with no atom moved and the spins started along c. All the others leave it out. A small change in Ce's spin doesn't show that the coupling matters little.", "The polarisation is averaged over about 0.1 eV.", "Few compounds of Pa have been made, so a missing competing phase is likelier than usual.", "r²SCAN leaves the 4f electron of trivalent Ce at the Fermi level, which can make an insulator a metal. A partly filled 4f shell has several states in r²SCAN, and a calculation can end in one that is up to 0.1 eV per atom above the lowest.", "A partly filled 5f shell has several states in r²SCAN, and a calculation can end in one that is up to 0.1 eV per atom above the lowest, with another gap and another ranking of the magnetic orders. In our tests, r²SCAN's volumes for metals with moments on uranium, plutonium or americium ran from 6% too small to 15% too large.", "r²SCAN+rVV10 can give a metal moments that are too large, or that the real one lacks, and can choose the wrong order.", "The moment on Ce is the spin alone, without the orbital moment, which opposes the spin and is usually larger."], "caution": "Some of these results are doubtful; see the notes after them.", "structure": {"cell": {"a": 7.938, "b": 13.587, "c": 8.924, "beta": 106.78}, "sites": [["Rb", "2a", 0, 0, 0], ["Rb", "4g", 0, 0.3352, 0], ["Ce", "2d", 0, 0.5, 0.5], ["Pa", "4h", 0, 0.166, 0.5], ["Te", "4i", 0.2315, 0, 0.7098], ["Te", "8j", 0.2403, 0.3303, 0.7094]], "relaxed_in": "r²SCAN+rVV10", "starting_structure": "a calculated one from the Alexandria database"}, "values": {"magnetic_order": "ferromagnetic", "kind_of_order_is_decided_in_this_method": true, "net_moment_μB_per_formula_unit": 5.0, "magnetisation_T": 0.13, "site_moments_μB": {"Ce": 1.21, "Pa": 1.5, "Te1": -0.03, "Te2": -0.03}, "spin_polarisation_at_fermi_level_percent": 97, "whole_band_gap_of_the_insulating_spin_eV": 2.0, "with_spin_orbit": {"sizes_of_spin_moments_μB": {"Ce": 1.21, "Pa": 1.34}, "net_spin_moment_μB_per_formula_unit": 4.74}, "without_it_on_the_same_k_points": {"sizes_of_spin_moments_μB": {"Ce": 1.21, "Pa": 1.49}, "net_spin_moment_μB_per_formula_unit": 5.0}, "list_of_orders": [{"order": "spins opposed in all of the Pa–Pa pairs at 4.50 Å, half at 4.58 Å, all of the Ce–Ce pairs at 8.92 Å and none of the Ce–Pa pairs at 4.53 Å", "energy_meV_per_magnetic_atom": -5.6}, {"order": "spins opposed in all of the Pa–Pa pairs at 4.50 Å, half at 4.58 Å, all of the Ce–Ce pairs at 8.92 Å and all of the Ce–Pa pairs at 4.53 Å", "energy_meV_per_magnetic_atom": -4.4}, {"order": "spins opposed in none of the Pa–Pa pairs at 4.50 Å, none at 4.58 Å, half of the Ce–Ce pairs at 8.92 Å and none of the Ce–Pa pairs at 4.53 Å", "energy_meV_per_magnetic_atom": -0.1}, {"order": "parallel spins", "energy_meV_per_magnetic_atom": 0}, {"order": "Ce opposed to Pa (spins opposed in none of the Pa–Pa pairs at 4.50 Å, none at 4.58 Å, none of the Ce–Ce pairs at 8.92 Å and all of the Ce–Pa pairs at 4.53 Å) (0.9 μB on Ce)", "energy_meV_per_magnetic_atom": 29}]}, "ground_state": {"method": "r²SCAN+rVV10", "program": "dft", "energy_above_hull_meV_per_atom": 27}, "notes_on_the_results": {"notes": ["By their coarse meshes of k-points, the list's energies can be several meV off.", "The moments on protactinium are the spins alone, without the orbital moment, which opposes the spin and is usually as large or larger. The real moments on protactinium, and their order, may be quite different, and in many such metals they vanish.", "This is the lowest state found from 16 collinear starts. The list's distances and energies, per Ce or Pa atom, are from rougher runs with fewer k-points, on the structure relaxed from parallel spins. With the two compared states relaxed and with the full k-points, the best other state lies 5.6 meV per Ce or Pa atom higher. The list leaves out further states, from +6.0 up.", "It is a half-metal, with its gap in the minority spin. DFT can miss strong correlation in the 5f bands of protactinium, so the real states at the Fermi level may be quite different."]}}